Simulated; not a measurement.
{"formula": "C18H17Cl2NO5", "space_group": "P1", "property": "orbital make-up of the electronic states", "method": {"name": "r²SCAN+rVV10, with Löwdin's projections of the states", "program": "our DFT code", "known_error": "In our tests on 61 crystals, our DFT code and VASP agreed within 0.05 eV on a centre and 1 point on a share nine times in ten, but another choice of orbitals often changes a share by 10 to 60% of itself, and typically moves a centre by 0.1 eV, or by 0.3 for an early metal's d and 0.7 for a metal's p."}, "notes": ["Our DFT code projects the states on free atoms' orbitals, made orthogonal by Löwdin's method, and our own script averages over energy, so counts and shares are approximate.", "A shell's centre is the mean energy of the middle 80% of its filled states, over all its element's atoms, and its marks are the means around their 10% and 90% points. Its count includes its share of the bonds, so a formally empty shell has one too.", "What a shell has below the lowest energy that is counted, as in the 2s bands of N, O and F, is left out, so its count can be short.", "Energies are from the valence-band top, and states are counted down to −12 eV. A shell may have gaps between its marks, so its centre is a mean and needn't be a level. Weight in a distant band can pull a mark far out, and the centre too.", "The shares of the highest filled and the lowest empty state are means over any states that are degenerate with them. Those within 0.3 eV can differ, since a flatter band nearby can outweigh that state.", "The rest of the states lies in shells that aren't named, such as most elements' outer s, or in no orbital, as between the atoms."], "caution": "The crystal's structure or ground state is in some doubt; see the notes after the results.", "structure": {"cell": {"a": 4.815, "b": 6.432, "c": 14.66, "alpha": 89.31, "beta": 79.65, "gamma": 75.73}, "sites": [["C", "1a", 0, 0, 0], ["C", "1a", -0.0122, 0.1116, 0.1639], ["C", "1a", 0.0248, 0.0445, 0.2613], ["C", "1a", 0.0568, 0.9256, 0.0942], ["C", "1a", 0.0792, 0.4474, 0.8429], ["C", "1a", 0.1075, 0.2634, 0.7904], ["C", "1a", 0.2723, 0.4163, 0.4505], ["C", "1a", 0.3039, 0.5528, 0.5187], ["C", "1a", 0.4079, 0.4302, 0.3593], ["C", "1a", 0.4725, 0.6995, 0.4961], ["C", "1a", 0.5757, 0.5778, 0.3364], ["C", "1a", 0.6103, 0.7132, 0.4048], ["C", "1a", 0.6943, 0.6377, 0.7643], ["C", "1a", 0.7192, 0.4544, 0.712], ["C", "1a", 0.7938, 0.8712, 0.3834], ["C", "1a", 0.8334, 0.8362, 0.8841], ["C", "1a", 0.8713, 0.6344, 0.8302], ["C", "1a", 0.9245, 0.2699, 0.7268], ["H", "1a", -0.0343, 0.1882, 0.3071], ["H", "1a", 0.0076, 0.8071, 0.4028], ["H", "1a", 0.1602, 0.0842, 0.9671], ["H", "1a", 0.1376, 0.3036, 0.4679], ["H", "1a", 0.2186, 0.446, 0.8933], ["H", "1a", 0.2508, 0.958, 0.2632], ["H", "1a", 0.1908, 0.55, 0.5895], ["H", "1a", 0.2676, 0.1178, 0.7994], ["H", "1a", 0.382, 0.3265, 0.3053], ["H", "1a", 0.4962, 0.8058, 0.5495], ["H", "1a", 0.5371, 0.7842, 0.7542], ["H", "1a", 0.5843, 0.4525, 0.6607], ["H", "1a", 0.6792, 0.5893, 0.2651], ["H", "1a", 0.6907, 1.0216, 0.424], ["H", "1a", 0.7601, 0.1958, 0.1652], ["H", "1a", 0.7807, 0.105, 0.0069], ["H", "1a", 0.9204, 0.8188, 0.1218], ["O", "1a", 0.0226, 0.8154, 0.9423], ["O", "1a", 0.1276, 0.9112, 0.6886], ["O", "1a", 0.6532, 1.0012, 0.8758], ["O", "1a", 0.8304, 0.9127, 0.2871], ["O", "1a", 0.7703, 0.0759, 0.6227], ["N", "1a", -0.0574, 0.0722, 0.6753], ["Cl", "1a", 0.194, 0.3066, 0.1273], ["Cl", "1a", 0.4263, 0.7639, 0.0854]], "relaxed_in": "r²SCAN+rVV10", "starting_structure": "a measured one from the Crystallography Open Database"}, "values": {"filled_shells": {"C 2p": {"electrons_per_atom": 2.7, "centre_eV": -5.09, "lower_mark_eV": -9.3, "upper_mark_eV": -1.4}, "H 1s": {"electrons_per_atom": 0.7, "centre_eV": -5.7, "lower_mark_eV": -9.9, "upper_mark_eV": -2.4}, "O 2p": {"electrons_per_atom": 4.4, "centre_eV": -4.1, "lower_mark_eV": -8.5, "upper_mark_eV": -1.5}, "N 2p": {"electrons_per_atom": 1.8, "centre_eV": -8.38, "lower_mark_eV": -8.9, "upper_mark_eV": -6.9}, "Cl 3p": {"electrons_per_atom": 5.1, "centre_eV": -2.97, "lower_mark_eV": -6.2, "upper_mark_eV": -1.9}}, "shares_within_0.3_eV_of_the_valence_band_top_percent": {"C 2p": 71, "O 2p": 17, "H 1s": 11, "the rest": 1}, "shares_within_0.3_eV_of_the_conduction_band_bottom_percent": {"O 2p": 41, "C 2p": 35, "N 2p": 21, "the rest": 2}, "shares_of_the_highest_filled_state_percent": {"C 2p": 74, "O 2p": 15, "H 1s": 10, "the rest": 1}, "shares_of_the_lowest_empty_state_percent": {"O 2p": 41, "C 2p": 35, "N 2p": 21, "the rest": 2}}, "ground_state": {"method": "r²SCAN+rVV10", "program": "our DFT code", "energy_above_hull_meV_per_atom": 326, "magnetic_order": "none"}, "notes_on_the_results": {"notes": ["The remaining notes are on the crystal's structure and ground state.", "The crystal's relaxation moved far from the starting structure.", "Its volume ends 8% smaller than in the measured structure from which it began. The calculation leaves out thermal and zero-point expansion.", "In our tests on crystals of molecules, so narrow a gap in r²SCAN+rVV10 was typically 25 to 40% narrower than HSE06's, which may itself be too narrow."]}, "run_times": {"this_property": ["Our DFT code, r²SCAN+rVV10 single point with density of states (43 atoms, 72 k-points, 432-point k-mesh for the density of states): 2.8 min on 16 vCPUs (AMD EPYC)."]}}